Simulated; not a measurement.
{"formula": "NbO2", "space_group": "I4_1/a", "property": "a calculation that gave no result", "of": "the electronic and static permittivities, Born charges and optical vibrations at Γ", "method": {"name": "the dielectric response, starting from the crystal as relaxed in HSE06", "program": "our DFT code", "in_general": "Perturbation theory gives the electronic permittivity and, except in most magnets, the Born charges. Where it can't take the ground state's functional, another stands in. Harmonic vibrations give the ions' part. Against measurements, r²SCAN's electronic permittivity was typically 5% off (HSE06's 2%), at worst 31% high or 66% low, and the top frequency 3%. Across 120 crystals, r²SCAN's static permittivity was typically 4% off below 20, and 21% above. Our DFT code gives the electrons' response and force constants. A repeat uses VASP. Our own scripts take slopes where runs give only forces or Berry phases, impose symmetry and sum rules, find the modes, and apply Gonze and Lee's formulas."}, "notes": ["Its times may leave out other runs that it had begun."], "structure": {"origin_choice": 2, "cell": {"a": 13.711, "c": 5.938}, "sites": [["Nb", "16f", 0.1142, 0.1249, 0.4733], ["Nb", "16f", 0.1251, 0.3853, 0.2203], ["O", "16f", 0.0131, 0.3746, -0.0061], ["O", "16f", 0.0252, 0.3754, 0.5012], ["O", "16f", 0.1251, 0.0242, 0.7497], ["O", "16f", 0.1249, 0.0134, 0.2557]], "relaxed_in": "HSE06", "starting_structure": "a measured one from the Crystallography Open Database"}, "notes_on_the_results": {"notes": ["It was stopped before it finished."]}, "run_times": {"this_calculation": ["Our DFT code, HSE06 DFPT Γ-point phonons with their ground state (48 atoms, 3×3×3 k-mesh): 5.1 h on 32 vCPUs (Intel Xeon).", "Our DFT code, r²SCAN DFPT Γ-point phonons with their ground state, 2 runs (48 atoms): 46 min (3×3×3 k-mesh) and 84 min (81 k-points) on 16 vCPUs.", "Our DFT code, HSE06 single point (48 atoms, 24 k-points): 5.2 min on 16 vCPUs (AMD EPYC).", "Our DFT code, HSE06 DFPT permittivity and Born charges with their ground state, unfinished (48 atoms, 24 k-points): 10 h on 32 vCPUs (AMD EPYC).", "Together these used 520 vCPU-hours."]}}